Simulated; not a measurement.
{"title": "A matched pair for the selective deposition of HfO₂: Hf(MeCp)₂Me(OMe), with no inhibitor, on Cu(111) and on hydroxylated SiC", "precursor": "Hf(MeCp)₂Me(OMe) [methoxo(methyl)bis(methylcyclopentadienyl)hafnium]", "series": ["Selective deposition: each precursor, with no inhibitor, on two surfaces. The first is bare Cu(111), and the second is 4H-SiC(0001), with one OH on each top Si atom", "Selective deposition: Hf(MeCp)₂Me(OMe) [methoxo(methyl)bis(methylcyclopentadienyl)hafnium], with no inhibitor, on two surfaces. The first is bare Cu(111), and the second is each member in turn"], "method": "Plane-wave PAW DFT, on periodic slabs. Learned potentials quenched any glass and proposed the poses and paths, and r²SCAN+rVV10 refined the lowest, so it gives the structures, bond lengths and charges. The other functionals' energies are single points on those structures, with hybrids only where the slab has a gap. A lower pose or path may exist, and only a few sorts of first reaction were searched.", "known_errors": "Such calculations failed our test of whether they predict a measured selectivity. A kinetic rule, which we fixed beforehand, turned their energies into a call of growth on one surface, on the other, or with no selectivity. It was right for 22 of 50 published cases (44%), where always saying “no selectivity” is right for 25. Of the 25 selective cases it got 6 and had 3 backwards, and it called 9 of the other 25 selective. Where all the functionals agreed it was right for 19 of 38. On 24 further cases it got 11, as does that same guess. This tests the slabs, the energies and that rule together, and says nothing of any one energy's accuracy. The simpler comparisons of rates that are given here weren't tested themselves, and neither they nor the methods' agreement should be read as a forecast of whether or where a film grows. Each surface is one small, ideal patch, which is taken to stay as it is. A rate is that of the most reactive site that was found, however scarce, so a face with few such sites can seem as reactive as one with many. Steps, grain boundaries, dirt, later reactions, the precursor's decomposition in the gas and the growth of nuclei are left out, so a ratio of first steps' rates isn't a film's selectivity. This method's transition states missed our check against measurements: r²SCAN+rVV10 put 18 of 19, mostly of small molecules on silicon and metals, lower against the gas than experiments do, and was off by 0.38 eV on average (76% of their mean size, or 3.7 decades in a rate at 250 °C), and rev-vdW-DF2 by 0.30 eV (59%). A second check judged r²SCAN+rVV10's mean errors by pass marks that we fixed beforehand. Its measurements are mostly of small molecules, and its desorptions mostly of weakly bound ones, near 200 K. The 55 free-energy barriers to desorption from metals were 22% off, mostly too high, which passes, but is no better than guessing one value for all (rev-vdW-DF2 was 30% off, mostly too low, and misses). Without Au and Ag r²SCAN+rVV10's error is 32%, which would miss. The 31 on bare oxides and graphite were 18% off, which passes (rev-vdW-DF2 was 29% off, and misses). The 20 prefactors of desorption were 1.5 decades off, mostly too high, which only just passes, but is no better than guessing one value for all. The 16 free-energy barriers to a first reaction on metals were 26% off, mostly too low, which misses (rev-vdW-DF2 was 26% off, mostly too low, and misses). The 14 free-energy barriers to a layer's decomposition on metals were 51% off, mostly too high, which misses, and is no better than guessing one value for all (rev-vdW-DF2 was 50% off, and misses). The worst was four times too high, in a perfect layer that left its fragments no free site, and 3 more layers gave no value. The 10 chances that a precursor reacts at a collision were 4.2 decades off, too high in 8, which misses, and is no better than guessing one value for all (rev-vdW-DF2 was 4.0 decades off, too high in 8, and misses). About half of those references are our estimates from the dose that saturates a face, whereas the calculation is for its best site. The 12 chances that H₂ or CH₄ reacts at a collision with a metal were 1.6 decades off, too high in 12, which passes (rev-vdW-DF2 was 1.0 decades off, too high in 10, and passes). The 43 full layers' densities were 27% off, which misses. On metals the outcome was right for 42 of 43 molecules that react on heating, and 18 of 27 that leave whole, which misses. Another 5 of its slowest cases hadn't ended. No rate was checked for a precursor of Mo, Ru or Hf, on a native oxide, or for any precursor on a layer.", "definitions": "Energies are electronic ones, in eV, with no zero-point term. A binding energy, a top and a reaction energy count from the surface and the molecule apart, and are negative where they lie lower. A reaction's top is its highest saddle, or what stands in for one, and its products may lie higher still. Its barrier is that top above the whole molecule's bound state, as it's given. No barrier was searched between that state and the gas or a path's start, so the desorption barrier is taken as the binding's size. A reaction's values are those of the site where its path was followed, and its product may lie lower at another. A table of the fastest reaction's rates takes each method's own fastest at each temperature. A star marks what is bound to the surface, and ·H a molecule or ligand that has taken up a hydrogen.", "rates": {"about": "Rates are by transition-state theory, from each named method's energies on r²SCAN+rVV10's structures, with a value for each temperature. The spread is the range of the methods' logarithms. rev-vdW-DF2 and optB88-vdW are close kin, so their agreement shows little. Gases are ideal, with their translation, rigid rotation, symmetry number and spin. Calculated vibrations are r²SCAN+rVV10's harmonic ones, of the whole molecule and of the surface's light atoms that it engages. A small imaginary one counts as real, and any under 50 cm⁻¹ is raised to that. Estimated vibrations come from a rule of ours, which turns a gas's rigid motions into soft vibrations and is fitted to calculated ones, so their prefactors are only typical ones. On 919 calculated states, most of them outside that fit, it misses the free energy's thermal part by 12% on average (about 13-fold in a rate at 280 °C), and by far more with bulky ligands, so it's shifted to match a like calculated state where there is one. Every site is taken to cover 0.2 nm², to match the calculated one, to ignore its neighbours and to trap each molecule that strikes it while it's empty. Desorption follows from that by detailed balance. “At once” marks a constant over kT/h, about 10¹³ s⁻¹, where this theory fails and no spread is given. A reaction's rate is how fast an unreacted site is converted for good, if that were its only reaction. A product can fall back until its by-product leaves, or until a further step uses it up, which is assumed to take a second. Only the time that a site spends unreacted is counted, so a rate can exceed that step's. An H atom that splits off an arriving molecule on a metal is assumed not to return. The rate includes the wait for a molecule, so it can't exceed the collisions, and methods that all reach that limit may still differ on the barrier. Tunnelling, other conformers and a weakly bound molecule's free gliding are left out, so the spread isn't the whole error. These are single steps on an ideal face, and not rates of growth.", "celsius": [150, 250, 350], "pressures_Pa": {"precursor": 10}}, "surfaces": {"Cu(111)": {"is": "bare Cu(111)", "work_function_eV": {"r²SCAN+rVV10": 4.94}}, "hydroxylated SiC": {"is": "4H-SiC(0001), with one OH on each top Si atom", "note": "The full, ordered layer is an idealised ending. It ends on a hexagonally stacked bilayer, which is one of this polytype's two sorts of terrace.", "slab's_band_edges_from_the_vacuum_eV": {"r²SCAN+rVV10": {"highest_filled": -5.78, "lowest_empty": -3.0}, "HSE06-D3(BJ)": {"highest_filled": -6.28, "lowest_empty": -2.91}}}}, "precursor_on_the_clean_surfaces": {"Cu(111)": {"cell": "1.48 nm², 108 atoms before the gas, 3×3 k-points and 540 eV", "whole_molecule": {"held_by": "no bond or hydrogen bond, going by distances", "shortest_distances_Å": {"its H to the face's Cu": 1.98}, "bader_charge_of_the_bound_molecule_e": 0.03, "binding_energy_eV": {"r²SCAN+rVV10": -1.19, "rev-vdW-DF2": -0.87, "optB88-vdW": -1.08, "spread": "0.32 eV (27%)"}, "vibrations": "calculated", "desorption": {"log10_prefactor_per_second_at_250_C": 18.1, "log10_rate_constant_per_second": {"r²SCAN+rVV10": [4.6, 7.2, 9.0], "rev-vdW-DF2": [8.3, 10.2, 11.5], "optB88-vdW": [5.9, 8.3, 9.8], "spread": [3.7, 3.0, 2.5]}}}, "fastest_reaction_by_r²SCAN+rVV10_at_250_C": {"equation": "Hf(MeCp)₂Me(OMe) → C₁₄H₁₉HfO* + H*, by C–H scission", "doubts": ["Some of these results are doubtful; see the notes after them."], "sort": "scission of one of its C–H bonds", "lengths_at_its_top_Å": {"C–H, parting": 1.7}, "bader_charge_of_the_gas's_atoms_at_its_end_e": -0.62, "barrier_eV": {"r²SCAN+rVV10": 1.13, "rev-vdW-DF2": 1.34, "optB88-vdW": 1.42, "spread": "0.29 eV (26%)"}, "reaction_energy_eV": {"r²SCAN+rVV10": -1.23, "rev-vdW-DF2": -0.53, "optB88-vdW": -0.6, "spread": "0.70 eV (57%)"}, "vibrations": "calculated", "log10_prefactor_per_second_at_250_C": 10.9, "notes_on_the_results": {"doubts": ["By r²SCAN+rVV10 at 250 °C its H could return within a second, so its rate holds only if that H is carried off.", "Its reaction energy is that of a lower form of the product, to which no way was calculated."]}}, "log10_rate_of_the_fastest_reaction_per_site_per_second": {"r²SCAN+rVV10": [-1.3, -1.9, -2.1], "rev-vdW-DF2": [-7.6, -6.8, -6.2], "optB88-vdW": [-6.1, -5.6, -5.2], "spread": [6.3, 4.9, 4.1]}, "other_reactions": [{"equation": "Hf(MeCp)₂Me(OMe) → Hf(MeCp)₂(OMe)* + Me*", "doubts": ["Some of these results are doubtful; see the notes after them."], "r²SCAN+rVV10": {"reaction_energy_eV": -1.2}, "notes_on_the_results": {"doubts": ["Its top is a constrained structure, and no saddle.", "At 250 °C its product mostly falls back."]}}]}, "hydroxylated SiC": {"cell": "0.98 nm², 132 atoms before the gas, 1×1 k-points and 540 eV", "whole_molecule": {"held_by": "no bond or hydrogen bond, going by distances", "shortest_distances_Å": {"its H to the face's O": 2.31}, "bader_charge_of_the_bound_molecule_e": 0.02, "binding_energy_eV": {"r²SCAN+rVV10": -0.82, "rev-vdW-DF2": -0.7, "optB88-vdW": -1.02, "HSE06-D3(BJ)": -0.87, "ωB97M-V": -0.93, "spread": "0.32 eV (39%)"}, "vibrations": "calculated", "desorption": {"log10_prefactor_per_second_at_250_C": 18.7, "log10_rate_constant_per_second": {"r²SCAN+rVV10": [10.2, 11.8, 12.9], "rev-vdW-DF2": [11.7, "at once", "at once"], "optB88-vdW": [7.8, 9.9, 11.3], "HSE06-D3(BJ)": [9.6, 11.3, 12.5], "ωB97M-V": [8.8, 10.7, 12.0], "spread": [3.9, null, null]}}}, "fastest_reaction_by_r²SCAN+rVV10_at_250_C": {"equation": "O–H* + Hf(MeCp)₂Me(OMe) → O–Hf(MeCp)₂(OMe)* + CH₄", "doubts": ["Some of these results are doubtful; see the notes after them."], "sort": "exchange of its Me with the face's O–H", "lengths_at_its_top_Å": {"O–H, parting": 2.12, "Hf–C, parting": 2.73, "H–C, forming": 1.11, "Hf–O, forming": 3.13}, "barrier_eV": {"r²SCAN+rVV10": 1.18, "rev-vdW-DF2": 1.16, "optB88-vdW": 1.1, "HSE06-D3(BJ)": 1.25, "ωB97M-V": 1.31, "spread": "0.21 eV (18%)"}, "reaction_energy_with_the_by_product_in_the_gas_eV": {"r²SCAN+rVV10": -1.02, "rev-vdW-DF2": -0.85, "optB88-vdW": -1.23, "HSE06-D3(BJ)": -1.05, "ωB97M-V": -1.16, "spread": "0.38 eV (37%)"}, "the_same_with_the_product_settled_to_a_lower_form_which_the_rates_do_not_use_eV": {"r²SCAN+rVV10": -1.56, "rev-vdW-DF2": -1.38, "optB88-vdW": -1.79, "HSE06-D3(BJ)": -1.63, "ωB97M-V": -1.66, "spread": "0.41 eV (26%)"}, "desorption_barrier_of_the_by_product_eV": {"r²SCAN+rVV10": 0.19, "rev-vdW-DF2": 0.18, "optB88-vdW": 0.26, "HSE06-D3(BJ)": 0.21, "ωB97M-V": 0.21, "spread": "0.08 eV (42%)"}, "vibrations": "calculated", "log10_prefactor_per_second_at_250_C": 10.4, "notes_on_the_results": {"doubts": ["Its saddle is very loose, or another motion's."]}}, "log10_rate_of_the_fastest_reaction_per_site_per_second": {"r²SCAN+rVV10": [-10.2, -9.1, -8.3], "rev-vdW-DF2": [-11.4, -10.1, -9.2], "optB88-vdW": [-6.8, -6.4, -6.1], "HSE06-D3(BJ)": [-10.4, -9.3, -8.5], "ωB97M-V": [-10.5, -9.3, -8.5], "spread": [4.6, 3.7, 3.1]}, "other_reactions": [{"equation": "O–H* + Hf(MeCp)₂Me(OMe) → O–Hf(MeCp)₂Me* + MeOH", "r²SCAN+rVV10": {"reaction_energy_with_the_by_product_in_the_gas_eV": 0.7}}]}}, "comparison": {"about": "These are calculated steps on ideal slabs, and no forecast of whether or where a film grows, even where the methods agree. A rule that we built on such steps called 22 of 50 published cases of selective deposition rightly (44%), where always saying “no selectivity” gets 25. What follows comes from the same states as the rates above. The precursor's uptake is how often an empty site gains it for at least a second. Where the bound molecule stays that long, every collision is assumed to count, less any that a calculated saddle before that state turns back. Otherwise it's the collisions times the chance of its likeliest reaction that leaves its central atom there. It has a range where a product can fall back or carry that atom off, or where the whole molecule, if it ignored its neighbours, would fill most sites but leaves within a second, as the further step that uses that state up takes a second or no time. Where r²SCAN+rVV10 has a by-product leave within that second, its calculated exit is the further step, and gives no range.", "log10_of_the_precursor's_uptake_on_Cu(111)_over_that_on_hydroxylated SiC": {"r²SCAN+rVV10": ["9.0 to 14.2", "7.2 to 12.2", "6.3 to 10.5"], "rev-vdW-DF2": ["3.8 to 12.1", "3.3 to 10.0", "3.0 to 8.6"], "optB88-vdW": ["0.7 to 8.9", "0.8 to 7.4", "0.8 to 6.4"], "spread": [8.3, 6.4, 5.5]}, "at_250_C": "By r²SCAN+rVV10, on Cu(111) the precursor is taken up by reacting (Hf(MeCp)₂Me(OMe) → C₁₄H₁₉HfO* + H*, by C–H scission), at about 10^-2 s⁻¹, or at very roughly 10^3 s⁻¹ if the product of another path (Hf(MeCp)₂Me(OMe) → Hf(MeCp)₂(OMe)* + Me*), which can fall back, is used up at once. On Cu(111) that holds only if the H that it loses doesn't return. On hydroxylated SiC the precursor is taken up by reacting (O–H* + Hf(MeCp)₂Me(OMe) → O–Hf(MeCp)₂(OMe)* + CH₄), at about 10^-9 s⁻¹. On hydroxylated SiC that reaction may have an easier way than the one that is given, so the rate may be too low. Its calculated uptake is at least tenfold faster on Cu(111) by r²SCAN+rVV10 and rev-vdW-DF2, but left undecided between the two by optB88-vdW."}, "run_times": {"about": "Measured hours of all the calculations that this pair draws on, most of which other records share. A card is a GPU.", "programs": ["dft", "dft", "PET-MAD-S 1.6.0", "dft-python", "simple-dftd3 1.7"], "r²SCAN+rVV10": {"core_hours": 1808.08}, "rev-vdW-DF2": {"core_hours": 77.59}, "optB88-vdW": {"core_hours": 65.47}, "HSE06-D3(BJ)": {"core_hours": 32.04}, "ωB97M-V": {"core_hours": 39.1, "card_hours": 0.01}, "searches, and other runs": {"core_hours": 245.78, "card_hours": 0.11}}}